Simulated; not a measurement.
{"film": "borophosphosilicate glass with three B and two P to 14 Si", "gas": "Ar", "method": "Plane-wave PAW DFT in VASP 6.6.1, at Γ, in fixed periodic cells with one neutral molecule or atom of the gas. The learned potential PET-MAD-S 1.6, with D3, proposed the sites and paths, and chose the optimiser's steps. Any structure here was then relaxed on r²SCAN+rVV10's own forces, with a cutoff of 400 eV and VASP's standard PAW datasets for most non-metals. Those settings also gave the vibrations, and leave multiple bonds such as N₂'s about 1% too long. Energies are single points at those structures, with more accurate datasets and a cutoff of 600 eV, in r²SCAN+rVV10, rev-vdW-DF2, PBE0-D3(BJ) and r²SCAN. The last lacks long-range dispersion, and any of them may prefer another site or path than the first's. Spin is assumed to be absent. Energies have no zero-point or thermal term, unless they say so.", "cells": "The film is modelled by 5 periodic cells, with no surface, which were chosen from 12 for a low energy and a wide gap. Each was built from chosen groups, with no dangling bond, by Wooten, Winer and Weaire's bond switching on our own rough springs, at a chosen 2.18 g/cm³, so its chemistry is assumed, and a deposited film has more defects. The learned potential PET-MAD-S 1.6 then relaxed each, with or without a brief anneal, and kept whichever of 40 or more local disturbances lowered it, and r²SCAN+rVV10 relaxed it to zero stress. This case tried 5 of them, with their atoms relaxed again in VASP.", "check_against_measurements": "This case has no verdict of its own. r²SCAN+rVV10's medians, with zero-point energy, were compared with measurements by marks that were set beforehand. Plain, melt-quenched amorphous SiO₂ passes, against silica glass. For He, Ne, H₂, O₂, Ar and N₂ the barriers to diffusion are off by 0.11 eV (14%) on average, and the permeabilities, at 200 to 1,000 °C, by a factor of 5. With Kr too, the permeabilities' activation energies are off by 0.16 eV (19%). Ar's barriers are too high, and O₂'s and N₂'s too low. SiO₂ of ordinary density that was built by bond switching is too open: its permeabilities are about 30 times too high, and their activation energies just miss their mark of 25%. A looser set of four barriers to diffusion, whose real films may differ from these cells, is off by 44%, and misses its mark of 35%. He's in amorphous ZrSiO₄ is within 1%, and water's is too low by under 10% in SiO₂ and by about a quarter in porous SiCOH, but H₂'s in hydrogenated carbon is six times too high. Against membranes that probably have pores or defects, with no mark, the activation energies of He and H₂ in SiC:H are six to eight times too high, and in the most methylated SiCOH, He's is about 20% too high and CO₂'s a third of the measured one. So a deposited film may pass a gas far more easily than these cells do.", "known_errors": "These are of the barrier to permeation in r²SCAN+rVV10, with percentages of the values' mean size. A case's cells scatter by 0.42 eV (37%) on average, as a standard deviation, so a median of five is itself rough. In cells of 22 films, nearly all of light elements, eight k-points or single points in a second code (our DFT code) each moved it by under 0.01 eV (under 1%) on average. Relaxing at the final settings moved it by 0.02 eV (1%), mostly through one cell that fell by a fifth. In the learned potential, eight copies of the cell with one molecule lowered it by 0.04 eV (3%) on average, and by up to 0.12 eV, in the 20 that converged. A harder search from another seed gave the same value, to 0.03 eV, in 24 of 28 cells, a lower one in two, a higher one in one, and no path in one. ", "film_alone": {"atoms_in_a_cell": {"Si": 28, "B": 6, "P": 4, "O": 75}, "density_g_per_cm3": 2.26, "median_gap_at_Γ_eV": {"r²SCAN+rVV10": 5.76, "rev-vdW-DF2": 5.02, "PBE0-D3(BJ)": 7.77, "r²SCAN": 5.89}}, "definitions": "A cell's path is the lowest that was found on which the gas can go on without end, in any one direction, through the periodic film. A window is a narrow place between two voids, and a top is a maximum of the energy along a path. The barrier to permeation is the highest top's energy minus the free gas's, and is negative where the whole path lies below that. The barrier to diffusion is that top's energy minus the cell's lowest site's, for a gas that has come to equilibrium among the sites. The gas has to stay whole, with no new covalent bond, though it may bind to a metal's ion, and H₂O, NH₃, HF and H₂ to any cation. Nothing here includes pinholes, cracks, grain boundaries, pores wider than a cell or transport after a reaction, any of which can carry far more in a real film. The potential searched the windows, dropping any hop in which the gas reacts, and it alone shows that a path joins up. DFT converged those of its tops that could be the highest, and their rivals, and then relaxed to both sides of the highest. A ring is a loop of the film's bonds at that top. The gas is followed in straight lines from the top to the minima on both sides, and may cross the smallest ring well before or after the top, which counts only if that ring is still whole. A larger ring is also named if one was found around the gas at the top. A top's lowest vibration is taken for the one along the path, and is left out. The gas's vibrations are harmonic, with the film held. One whose force constant is negative or under 0.05 eV/Å² is listed as soft, and is raised to that wherever it's used. The film's strain energy is that of its atoms as they stand, with the gas taken away, minus the relaxed film's. Two of the film's atoms count as bonded up to 0.33 Å beyond their covalent radii's sum, but not a metal to a metal, Si or Ge, nor two cations that only share an edge. A bond is listed as broken or made only if their distance also changes by more than 0.5 Å.", "cells_with_a_value": 5, "median_barrier_to_permeation_eV": {"r²SCAN+rVV10": 0.98, "rev-vdW-DF2": 1.08, "PBE0-D3(BJ)": 1.12, "r²SCAN": 1.22}, "methods_with_dispersion_agree_on_that": {"on_the_sign": true, "spread_eV": 0.14, "as_a_percent_of_r²SCAN+rVV10's": 14}, "median_barrier_to_diffusion_eV": {"r²SCAN+rVV10": 1.17, "rev-vdW-DF2": 1.23, "PBE0-D3(BJ)": 1.25, "r²SCAN": 1.19}, "r²SCAN+rVV10's_medians_with_the_gas's_zero-point_energy_eV": {"permeation": 1.01, "diffusion": 1.18}, "rough_permeability": {"about": "By transition-state theory at each cell's highest top alone: (kT/h) × (q_top/q_gas) × exp(−E/kT) × L²/(3V) ÷ RT. E is the barrier to permeation with no zero-point energy, L the path's repeat and V the cell's volume. q_top is the partition function of the gas's vibrations there, less the lowest, and q_gas the free ideal gas's in a unit volume, both from the bottoms of their wells. Every method takes r²SCAN+rVV10's vibrations. For a dilute gas, the flux through a film is this times the difference in pressure, divided by the thickness. It leaves out other paths and tops, tunnelling, the film's own motion and any change in the film on heating. It's therefore uncertain by a power of ten at best, and by many where the barrier is high, the film is cold or the cells differ.", "median_log10_of_mol_per_m_s_Pa": {"25 °C": {"r²SCAN+rVV10": -30.9, "rev-vdW-DF2": -32.5, "PBE0-D3(BJ)": -33.2, "r²SCAN": -35.0}, "200 °C": {"r²SCAN+rVV10": -24.6, "rev-vdW-DF2": -25.6, "PBE0-D3(BJ)": -26.1, "r²SCAN": -27.2}, "400 °C": {"r²SCAN+rVV10": -21.4, "rev-vdW-DF2": -22.1, "PBE0-D3(BJ)": -22.5, "r²SCAN": -23.2}, "900 °C": {"r²SCAN+rVV10": -18.2, "rev-vdW-DF2": -18.6, "PBE0-D3(BJ)": -18.8, "r²SCAN": -19.2}}, "r²SCAN+rVV10's_in_each_cell": {"25 °C": [-30.9, -41.5, -33.7, -29.0, -26.0], "200 °C": [-24.6, -31.3, -26.3, -23.5, -21.5], "400 °C": [-21.4, -26.2, -22.6, -20.7, -19.1], "900 °C": [-18.2, -21.0, -18.8, -17.9, -16.7]}}, "by_cell": {"cell 1": {"search": "The potential tried 71 windows and relaxed 14 hops among 25 sites, in 10,159 force calls. The path repeats after 16.4 Å. DFT was run at 1 of its 7 tops, and at 0 of rival paths.", "highest_top": {"energy_above_the_free_gas_eV": {"r²SCAN+rVV10": 0.98, "rev-vdW-DF2": 1.08, "PBE0-D3(BJ)": 1.12, "r²SCAN": 1.22}, "r²SCAN+rVV10": {"it_is": "a converged saddle", "zero-point_energy_above_the_free_gas's_eV": 0.03, "gas's_wavenumbers_per_cm": [180, 250], "nearest_contacts_Å": "Ar···O 2.60, Ar···O 2.72, Ar···B 2.82, Ar···O 2.84, Ar···O 2.87, Ar···O 2.89", "gas's_Bader_charge": 0.0, "from_its_centre_to_the_untouched_film's_nearest_atom_Å": 2.04, "film's_largest_move_Å": "O 0.58", "film's_strain_energy_eV": 0.44, "film's_bonds_changed": "none", "film's_atoms_within_4_Å_of_that_centre": "O 1.97 -1.19 1.21; O -0.42 2.21 -1.53; B -2.80 -0.32 0.01; O -2.48 -0.40 1.33; O 2.16 -1.46 -1.20; O -2.67 0.85 -0.69; O -0.42 -1.79 2.29; Si -1.80 2.22 -0.69; O 1.28 0.55 -2.68; O -1.47 2.64 0.86; Si 1.59 -1.01 -2.66; P 3.02 -1.37 0.09; Si 1.15 -2.08 2.32; Si -2.02 -1.62 2.29; O 0.25 -1.84 -2.93; Si 0.50 1.95 -2.84; O -1.26 1.37 3.08; O -3.27 -1.43 -0.64; O 3.70 0.05 0.03; P -1.86 2.49 2.36"}}, "barrier_to_diffusion_eV": {"r²SCAN+rVV10": 1.17, "rev-vdW-DF2": 1.23, "PBE0-D3(BJ)": 1.25, "r²SCAN": 1.19}, "the_step_across_that_top_in_r²SCAN+rVV10": {"gas's_move_Å": 4.9, "film's_largest_move_Å": 0.5, "smallest_ring_found_that_the_gas_passes_through": "Si₅BPO₇", "top_above_the_minima_on_its_two_sides,_at_the_relaxations'_settings_eV": [1.16, 0.57]}}, "cell 2": {"search": "The potential tried 74 windows and relaxed 33 hops among 19 sites, in 24,234 force calls. The path repeats after 11.7 Å. DFT was run at 1 of its 2 tops, and at 8 of rival paths.", "highest_top": {"energy_above_the_free_gas_eV": {"r²SCAN+rVV10": 1.6, "rev-vdW-DF2": 1.72, "PBE0-D3(BJ)": 1.75, "r²SCAN": 1.85}, "r²SCAN+rVV10": {"it_is": "a converged saddle", "zero-point_energy_above_the_free_gas's_eV": 0.02, "gas's_wavenumbers_per_cm": [120, 260], "nearest_contacts_Å": "Ar···B 2.52, Ar···O 2.60, Ar···O 2.79, Ar···O 2.87, Ar···O 2.89, Ar···O 2.94", "gas's_Bader_charge": 0.0, "from_its_centre_to_the_untouched_film's_nearest_atom_Å": 1.64, "film's_largest_move_Å": "O 1.85", "film's_strain_energy_eV": 1.08, "part_of_that_which_stays_once_the_film_is_relaxed_without_the_gas_eV": 0.14, "film's_bonds_changed": "none", "film's_atoms_within_4_Å_of_that_centre": "B -2.49 -0.34 -0.01; O 2.59 0.17 -0.03; O -2.28 -1.25 1.00; O -2.45 -0.72 -1.32; O -0.76 2.79 0.00; O -2.77 0.95 0.35; O 1.68 -2.37 0.65; Si 2.54 1.32 -1.15; Si 2.79 -1.23 0.75; O 1.92 0.74 -2.51; O 1.71 2.65 -0.79; Si -2.35 2.42 -0.19; Si -1.83 -1.17 -2.73; O -1.90 0.44 3.05; Si -2.28 -1.05 2.62; Si 0.33 3.50 -0.99; O -0.89 -2.48 -2.57; O -1.03 -0.03 -3.54; O 2.91 -0.77 2.33; O -2.59 2.43 -1.79"}}, "barrier_to_diffusion_eV": {"r²SCAN+rVV10": 1.84, "rev-vdW-DF2": 1.95, "PBE0-D3(BJ)": 1.96, "r²SCAN": 1.9}, "the_step_across_that_top_in_r²SCAN+rVV10": {"gas's_move_Å": 4.6, "film's_largest_move_Å": 1.3, "smallest_ring_found_that_the_gas_passes_through": "Si₇BO₈", "top_above_the_minima_on_its_two_sides,_at_the_relaxations'_settings_eV": [0.13, 1.32]}}, "cell 3": {"search": "The potential tried 72 windows and relaxed 23 hops among 22 sites, in 15,771 force calls. The path repeats after 16.3 Å. DFT was run at 1 of its 11 tops, and at 1 of rival paths.", "highest_top": {"energy_above_the_free_gas_eV": {"r²SCAN+rVV10": 1.15, "rev-vdW-DF2": 1.35, "PBE0-D3(BJ)": 1.21, "r²SCAN": 1.39}, "r²SCAN+rVV10": {"it_is": "a converged saddle", "zero-point_energy_above_the_free_gas's_eV": 0.02, "gas's_wavenumbers_per_cm": [140, 240], "nearest_contacts_Å": "Ar···B 2.56, Ar···O 2.67, Ar···O 2.81, Ar···O 2.82, Ar···O 2.91, Ar···O 2.97", "gas's_Bader_charge": 0.0, "from_its_centre_to_the_untouched_film's_nearest_atom_Å": 1.95, "film's_largest_move_Å": "O 0.94", "film's_strain_energy_eV": 0.81, "film's_bonds_changed": "none", "film's_atoms_within_4_Å_of_that_centre": "B 1.71 1.39 -1.31; O -1.78 -1.04 1.69; O -1.64 1.50 1.72; O 2.19 0.19 -1.77; O 2.13 1.98 -0.15; O 0.76 2.05 -2.01; O -0.78 -2.91 0.02; O 1.24 -2.39 -1.48; P -2.42 0.33 2.07; O -3.05 -0.85 -0.91; Si -0.24 -2.99 -1.50; O -1.20 -2.05 -2.37; Si -1.74 -2.60 1.24; Si 2.44 -1.40 -1.86; Si -2.55 -1.22 -2.40; O 2.89 1.02 2.30; Si 3.32 1.73 0.90"}}, "barrier_to_diffusion_eV": {"r²SCAN+rVV10": 1.41, "rev-vdW-DF2": 1.52, "PBE0-D3(BJ)": 1.38, "r²SCAN": 1.41}, "the_step_across_that_top_in_r²SCAN+rVV10": {"gas's_move_Å": 4.4, "film's_largest_move_Å": 0.9, "smallest_ring_found_that_the_gas_passes_through": "Si₆B₂PO₉", "larger_ring_found_around_the_gas_at_the_top": "Si₅B₃P₂O₁₀", "top_above_the_minima_on_its_two_sides,_at_the_relaxations'_settings_eV": [0.53, 0.94]}}, "cell 4": {"search": "The potential tried 71 windows and relaxed 6 hops among 19 sites, in 7,376 force calls. The path repeats after 12.0 Å. DFT was run at 1 of its 2 tops, and at 0 of rival paths.", "highest_top": {"energy_above_the_free_gas_eV": {"r²SCAN+rVV10": 0.86, "rev-vdW-DF2": 0.95, "PBE0-D3(BJ)": 1.0, "r²SCAN": 1.1}, "r²SCAN+rVV10": {"it_is": "a converged saddle", "zero-point_energy_above_the_free_gas's_eV": 0.02, "gas's_wavenumbers_per_cm": [160, 240], "nearest_contacts_Å": "Ar···B 2.65, Ar···O 2.75, Ar···O 2.75, Ar···O 2.78, Ar···O 2.83, Ar···O 2.90", "gas's_Bader_charge": 0.0, "from_its_centre_to_the_untouched_film's_nearest_atom_Å": 2.24, "film's_largest_move_Å": "O 0.55", "film's_strain_energy_eV": 0.42, "film's_bonds_changed": "none", "film's_atoms_within_4_Å_of_that_centre": "B -0.83 -0.06 2.51; O 2.60 0.43 -0.78; O -0.25 1.19 2.47; O 1.20 -1.00 -2.30; O -1.44 -1.44 -1.97; O -2.09 -0.24 2.00; Si -0.30 -0.75 -2.90; O 2.20 1.64 1.45; O -0.55 0.86 -2.96; O -3.13 -0.09 -0.50; O -2.31 2.06 0.84; Si -3.01 0.61 0.95; O -0.15 -1.11 3.05; P 2.68 -0.51 -2.03; Si 1.22 1.83 2.70; Si 3.28 1.50 0.25; Si -3.02 -1.15 -1.71"}}, "barrier_to_diffusion_eV": {"r²SCAN+rVV10": 1.09, "rev-vdW-DF2": 1.12, "PBE0-D3(BJ)": 1.18, "r²SCAN": 1.14}, "the_step_across_that_top_in_r²SCAN+rVV10": {"gas's_move_Å": 7.9, "film's_largest_move_Å": 0.1, "smallest_ring_found_that_the_gas_passes_through": "Si₅BPO₇", "top_above_the_minima_on_its_two_sides,_at_the_relaxations'_settings_eV": [1.08, 1.06]}}, "cell 5": {"search": "The potential tried 71 windows and relaxed 12 hops among 12 sites, in 7,318 force calls. The path repeats after 16.9 Å. DFT was run at 2 of its 7 tops, and at 0 of rival paths.", "highest_top": {"energy_above_the_free_gas_eV": {"r²SCAN+rVV10": 0.71, "rev-vdW-DF2": 0.81, "PBE0-D3(BJ)": 0.81, "r²SCAN": 0.94}, "r²SCAN+rVV10": {"it_is": "a converged saddle", "zero-point_energy_above_the_free_gas's_eV": 0.02, "gas's_wavenumbers_per_cm": [110, 220], "nearest_contacts_Å": "Ar···O 2.69, Ar···O 2.83, Ar···O 2.84, Ar···O 2.87, Ar···O 2.94, Ar···P 3.02", "gas's_Bader_charge": 0.0, "from_its_centre_to_the_untouched_film's_nearest_atom_Å": 2.36, "film's_largest_move_Å": "O 0.54", "film's_strain_energy_eV": 0.4, "film's_bonds_changed": "none", "film's_atoms_within_4_Å_of_that_centre": "O 1.26 -0.96 2.18; O -1.76 -0.41 -2.17; O 0.73 1.21 -2.46; O -1.35 -1.87 1.71; O 0.60 2.84 -0.47; P 0.06 2.46 -1.76; Si 0.17 -2.16 2.19; O -1.51 2.11 -1.75; P -2.46 0.86 -2.11; O 0.77 -3.24 1.16; Si 2.87 -1.03 2.28; O -3.59 0.97 -1.07; Si 0.50 0.36 -3.85; O 0.36 -1.23 -3.73; Si -2.85 -2.39 1.42; O 1.70 2.40 2.68; O 3.63 -1.40 0.91"}}, "barrier_to_diffusion_eV": {"r²SCAN+rVV10": 0.97, "rev-vdW-DF2": 1.0, "PBE0-D3(BJ)": 1.0, "r²SCAN": 0.99}, "the_step_across_that_top_in_r²SCAN+rVV10": {"gas's_move_Å": 4.0, "film's_largest_move_Å": 0.6, "smallest_ring_found_that_the_gas_passes_through": "Si₇BP₃O₁₁", "top_above_the_minima_on_its_two_sides,_at_the_relaxations'_settings_eV": [0.44, 0.79]}}}, "run_times": ["r²SCAN+rVV10 relaxation and vibrations of the free gas, in VASP (1 atoms): 98 s on 16 vCPUs (Intel Xeon).", "single points in r²SCAN+rVV10, then rev-vdW-DF2, then r²SCAN, then PBE0-D3(BJ), in VASP, 16 runs (1 to 114 atoms): 177 to 1,873 s each on 16 vCPUs (AMD EPYC, Intel Xeon).", "r²SCAN+rVV10 relaxation of the film alone, in VASP, 11 runs (113 atoms): 267 to 2,993 s each on 16 vCPUs (AMD EPYC, Intel Xeon).", "the search for sites and paths with the learned potential PET-MAD-S 1.6, 5 runs (114 atoms): 939 to 3,801 s each on 16 vCPUs (AMD EPYC, Intel Xeon).", "r²SCAN+rVV10 relaxation of the gas at a site, in VASP, 16 runs (114 atoms): 176 to 568 s each on 16 vCPUs (AMD EPYC, Intel Xeon).", "r²SCAN+rVV10 search for the saddle at a top, in VASP, 15 runs (114 atoms): 352 to 770 s each on 16 vCPUs (AMD EPYC, Intel Xeon).", "r²SCAN+rVV10 relaxations from both sides of the highest top, in VASP, 5 runs (114 atoms): 828 to 2,181 s each on 16 vCPUs (AMD EPYC, Intel Xeon).", "single points in r²SCAN+rVV10, in VASP, 10 runs (113 atoms): 272 to 589 s each on 16 vCPUs (AMD EPYC, Intel Xeon).", "r²SCAN+rVV10 vibrations of the gas in the held film, in VASP, 10 runs (114 atoms): 411 to 759 s each on 16 vCPUs (AMD EPYC, Intel Xeon)."]}